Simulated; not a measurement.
{"formula": "BaTl3", "space_group": "Cmcm", "property": "relaxed structure and formation energy", "method": {"name": "r²SCAN", "program": "our DFT code", "known_error": "On alloys and other crystals with few anions or none in our tests, it missed measured formation enthalpies by 0.05 eV per atom and volumes by 1.5% on average. Its competing phases and elements may have used one too. Put on one zero, their energies agreed within 0.13 meV per atom in nine of ten, but about one magnetic run in fifty ended in another state."}, "notes": ["The values with spin–orbit coupling rest on a further run, with no atom moved. All the others leave it out. In our tests on six compounds, our DFT code and VASP differed by 0.01 eV per atom on average in the coupling's effect on the formation energy.", "The hull is built from a list of measured and predicted phases of these elements, in the same method. Most of those were relaxed by a learned potential and then loosely by DFT, which in a few left the potential's cell as it was.", "Without spin–orbit coupling, which lowers free atoms of Tl, Pb, Bi and Po, the cohesive energy is too high.", "The states at the Fermi level are averaged over about 0.1 eV.", "A label such as Tl1 counts that element's sites, in the structure's order.", "The formation energy is relative to bcc Ba and hcp Tl."], "values": {"formation_energy_eV_per_atom": -0.392, "energy_above_hull_meV_per_atom": 4, "cohesive_energy_eV_per_atom": 2.46, "band_gap_eV": 0.0, "states_at_fermi_level_per_eV_per_atom": 0.55, "unenhanced_sommerfeld_coefficient_mJ_per_K2_per_mol_of_atoms": 1.29, "density_g_per_cm3": 9.44, "volume_Å3_per_atom": 33.02, "magnetic_order": "none", "formation_energy_with_spin_orbit_eV_per_atom": -0.44, "band_gap_with_spin_orbit_eV": 0.0, "states_at_fermi_level_with_spin_orbit_per_eV_per_atom": 0.48, "dimensions_of_bonding": 3, "is_polar": false, "nearest_neighbours_Å": {"Tl–Tl": 3.24, "Ba–Tl": 3.58}, "neighbours": {"Ba": "12 Tl at 3.58 to 4.02 Å [distorted anticuboctahedron]", "Tl1": "6 Tl (2 at 3.30 and 4 at 3.33 Å) and 4 Ba (2 at 3.68 and 2 at 3.69 Å)", "Tl2": "7 Tl at 3.24 to 3.74 Å and 4 Ba (2 at 3.58, 1 at 3.90 and 1 at 4.02 Å)"}, "lowest_mixture_of_other_formulas": [{"formula": "Ba3Tl11", "space_group": "Immm", "share_of_atoms": 0.7, "formation_energy_eV_per_atom": -0.346, "structure_is_from": "Alexandria"}, {"formula": "BaTl2", "space_group": "P6_3/mmc", "share_of_atoms": 0.3, "formation_energy_eV_per_atom": -0.514, "structure_is_from": "the Materials Project"}], "energy_above_that_mixture_meV_per_atom": 4}, "structure": {"cell": {"a": 7.119, "b": 14.141, "c": 5.248}, "sites": [["Ba", "4c", 0, 0.1911, 0.25], ["Tl", "4c", 0, 0.6253, 0.25], ["Tl", "8g", 0.2371, 0.9329, 0.25]], "relaxed_in": "r²SCAN", "before_relaxation": {"source": "a calculated one from the Materials Cloud three-dimensional crystals database, as copied in the data set Massive Atomic Diversity", "space_group": "Cmcm", "cell": {"a": 6.941, "b": 13.91, "c": 5.215}, "sites": [["Ba", "4c", 0, 0.1916, 0.25], ["Tl", "4c", 0, 0.629, 0.25], ["Tl", "8g", 0.2377, 0.9331, 0.25]]}}, "notes_on_the_results": {"notes": ["DFT reaches this structure both by itself and after a learned potential has taken the relaxation's first steps. No distortion of lower symmetry was looked for, except any that an order of spins or orbitals brings, so the crystal may be unstable against one.", "Another structure of this formula, one from the Materials Project in space group P6_3/mmc, lies 3 meV per atom above the crystal, which counts as a tie, and its volume is about 2% larger.", "No moments survive from a start with parallel spins."]}, "run_times": {"relaxation_and_ground_state": ["Our DFT code, r²SCAN single point, 5 runs (8 atoms): from 8 s (120 k-points, light settings) to 17 s (360 k-points) on 4 vCPUs (AMD EPYC), summing to 63 s.", "Our DFT code, r²SCAN relaxation (8 atoms, 175 k-points, 8 steps): 12 s on 16 vCPUs (AMD EPYC).", "Our DFT code, r²SCAN relaxation (8 atoms, 75 k-points, 4 steps): 12 s on 4 vCPUs (AMD EPYC).", "Our DFT code, r²SCAN single point with band energies (8 atoms, 160 k-points, bands at 172 k-points): 11 s on 16 vCPUs (AMD EPYC).", "Our DFT code, r²SCAN single point with density of states (8 atoms, 64 k-points, 512-point k-mesh for the density of states): 17 s on 4 vCPUs (AMD EPYC).", "Our DFT code, r²SCAN+SOC single point with density of states (8 atoms, 64 k-points, 512-point k-mesh for the density of states): 24 s on 16 vCPUs (AMD EPYC).", "Together these used 19 vCPU-minutes."]}}